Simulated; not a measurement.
{"formula": "ThNF", "space_group": "R-3m", "property": "point defect", "of": {"defect": "O on N's site"}, "method": {"name": "HSE06 supercell at one k-point, with the atoms held where r²SCAN left them after a search in PBEsol, and corrected for its size", "program": "VASP 6.6.1, with our DFT code for the band gap and the permittivities, and pydefect 0.10.1 for the correction"}, "notes": ["Charges from +1 to −1 were calculated, in a supercell of 66 atoms whose images lie 10.6 Å apart. There, at one mean-value k-point, away from Γ, VASP relaxed ten defect structures with PBEsol, and then, with r²SCAN, the best at each charge that the defect held. A relaxation stops, often at its first step in the second functional, once it is predicted to gain under 4 meV more in the first or 8 meV in the second, and that gain is counted. One that runs out of steps may have up to 50 meV left. The size correction (after Kumagai and Oba) uses a static permittivity of 16 to 20 by axis.", "Only the nearest neighbours are listed, so longer bonds may be left out.", "The remaining notes are on the crystal's structure and ground state.", "The gap in r²SCAN is typically 20 to 30% too narrow, by our tests."], "caution": "Some of these results are doubtful; see the notes after them.", "values": {"host_band_gap_eV": 3.29, "stable_charges": [1, 0], "further_charges_may_be_stable": true, "transition_levels": [{"charges": "+1/0", "above_valence_band_eV": null, "below_conduction_band_eV": null}]}, "structure": {"cell": {"a": 4.008, "c": 20.323}, "sites": [["Th", "6c", 0, 0, 0.2387], ["N", "6c", 0, 0, 0.1223], ["F", "6c", 0, 0, 0.3681]], "relaxed_in": "r²SCAN", "starting_structure": "a calculated one from the Materials Project"}, "ground_state": {"method": "r²SCAN", "program": "our DFT code", "energy_above_hull_meV_per_atom": 0, "magnetic_order": "none"}, "notes_on_the_results": {"notes": ["VASP then ran HSE06 on two of the defect's structures and on the perfect cell, with the atoms held. Those are the states that were stable in r²SCAN or might become so, and the hybrid hasn't tested any other charge. The valence-band top is the perfect cell's highest level, moved by r²SCAN's step from its k-point to the true top, and the gap of 3.3 eV is HSE06's by our DFT code. These values leave out spin–orbit coupling, which narrows the ground state's gap by 0.02 eV.", "As the Fermi level rises through the gap, the defect's charge goes from +1 to 0. (+1/0) isn't settled: at a charge of 0, the search for a trapped electron found only one that has at most a quarter of its orbital on any one atom, and whose depth this method can't give. It isn't known whether the defect can turn negative.", "Counting from the valence-band top, the study from r²SCAN's energies, in the same gap, has (+1/0) not settled.", "At a charge of +1, it has 4 Th at 2.43 Å, 3 F at 2.84 Å and 3 N at 2.91 Å, where N had 4 Th at 2.38 Å, 3 F at 2.92 Å and 3 N at 2.93 Å.", "In HSE06 some of the charge is in a band at a charge of 0, so that state is left out.", "Much of the conduction-band bottom lies on Th, whose 5f levels r²SCAN misplaces, so the defect's levels are less sure than usual. At a charge of −1 the extra electrons spread widely from each of the search's usual starting structures that settled in PBEsol, whose conduction band lies too low. So four distorted starting structures were relaxed again at a k-point where that band lies 0.19 eV higher. The lowest structure that kept those electrons localised gave no such state back at the usual k-point, with its atoms held. A DX centre isn't ruled out.", "These further numbers aren't settled. A state at a charge of 0 isn't counted, since some of the charge is in a band. If it is counted, then by HSE06's own states, at +1 and 0, (+1/0) lies 0.29 eV below the conduction-band bottom. The energy of an electron in a wide orbital depends on the cell. At its one k-point, the perfect crystal's lowest empty level lies 0.08 eV above the conduction-band bottom, and the electron gains up to 0.13 eV by exchange with itself.", "HSE06 often makes so wide a gap too narrow, by a few tenths of an eV or, in the widest, by over 2 eV, so levels may lie further from one edge or both than is given, and one just inside the true gap may be missed."], "on_the_method": {"known_error": "Twenty donors' levels were 0.13 eV from measured ones on average, but the eight deeper than 0.1 eV were 0.3 off and the worst 1.2."}}, "run_times": {"this_property": ["Our DFT code, r²SCAN single point (6 atoms, 108 k-points): 3 s on 4 vCPUs (AMD EPYC).", "Our DFT code, HSE06 single point with band energies (6 atoms, 108 k-points, bands at 1 k-point): 15 s on 16 vCPUs (Intel Xeon).", "Our DFT code, r²SCAN single point with band energies (6 atoms, 196 k-points, bands at 4 k-points): 8 s on 4 vCPUs (Intel Xeon).", "Our DFT code, r²SCAN DFPT Γ-point phonons, permittivity and Born charges with their ground state (6 atoms, 196 k-points, further k-points of its own for the field's response): 20 s on 16 vCPUs (Intel Xeon).", "pydefect, finite-size charge corrections, 15 runs: 2 to 4 s each on 4 vCPUs, summing to 35 s.", "Its runs, timed or not, include those on the perfect crystal, and the semilocal search for the defect's structures."]}}